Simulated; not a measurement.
{"formula": "MnVTe4", "space_group": "P2/m", "property": "magnetic moments under pressure", "method": {"name": "r²SCAN+rVV10, from cells of slightly less and more volume with the shape and atoms relaxed, at 0 K", "program": "dft", "known_error": "In our tests of r²SCAN on three strongly magnetic metals, the net moment's fall with pressure was within 12% of the measured one in two of them, but three times too small in YFe₂, and in 29 crystals whose d ln m/d ln V was 1 or more, another meta-GGA found no magnetic order in half, and typically differed by a factor of two in the rest."}, "notes": ["Its molecules, chains or layers are only weakly bound to one another, so the modulus, and any slope per GPa, is rough.", "The values leave out spin–orbit coupling.", "The remaining notes are on the crystal's structure and ground state.", "r²SCAN+rVV10 can give a metal moments that are too large, or that the real one lacks, and can choose the wrong order."], "values": {"log_moment_slope_with_log_volume": 0.47, "hydrostatic_bulk_modulus_GPa": 31.8}, "structure": {"cell": {"a": 6.665, "b": 3.697, "c": 6.858, "beta": 108.27}, "sites": [["Mn", "1a", 0, 0, 0], ["V", "1e", 0.5, 0.5, 0], ["Te", "2m", 0.2489, 0, 0.7514], ["Te", "2n", 0.2466, 0.5, 0.2458]], "relaxed_in": "r²SCAN+rVV10", "starting_structure": "a calculated one from the Alexandria database"}, "ground_state": {"method": "r²SCAN+rVV10", "program": "dft", "energy_above_hull_meV_per_atom": 49, "magnetic_order": "ferromagnetic"}, "notes_on_the_results": {"notes": ["With 2% less and more volume (steps of 0.02 in ln V), and the shape and atoms relaxed, in the same magnetic order, the pressure changes by +0.68 and −0.59 GPa, which is a bulk modulus of 31.8 GPa. Each 1% of volume changes a by 0.24%, b by 0.21% and c by 0.52%, and the angles too.", "The integral of the spin density's size, which is 1.14 μB per atom, changes by −0.96% when squeezed and by +0.91% when stretched, so d ln m/d ln V is 0.47. The net moment changes by +0.018 and −0.015 μB per formula unit."]}, "run_times": {"this_property": ["r²SCAN+rVV10 relaxation in a fixed cell, 9 runs (6 atoms, 560 k-points, spin-polarised): from 23 s (1 step) to 53 s (4 steps) on 16 vCPUs (Intel Xeon), summing to 5.2 min."]}}